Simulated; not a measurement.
{"formula": "YPd5Ga7", "space_group": "Imm2", "property": "relaxed structure and formation energy", "method": {"name": "r²SCAN", "program": "dft", "known_error": "On alloys and other crystals with few anions or none in our tests, it missed measured formation enthalpies by 0.05 eV per atom and volumes by 1.5% on average. Its competing phases and elements may have used any of our builds. Put on one zero, their energies agreed within 0.13 meV per atom in nine of ten, but about one magnetic run in fifty ended in another state."}, "notes": ["A learned potential took the relaxation's first steps, and DFT finished it. No distortion of lower symmetry was looked for, except any that an order of spins or orbitals brings, so the crystal may be unstable against one.", "The hull is built from a list of measured and predicted phases of these elements, in the same method. Most of those were relaxed by a learned potential and then loosely by DFT, which in a few left the potential's cell as it was.", "In our tests the cohesive energies of 22 transition metals missed by 0.4 eV per atom on average, and a compound carries its elements' errors in proportion.", "The states at the Fermi level are averaged over about 0.1 eV.", "A label such as Pd1 counts that element's sites, in the structure's order.", "The formation energy is relative to hcp Y (ferromagnetic in r²SCAN, unlike the real metal; the moments lower that metal by about 40 meV per Y atom), fcc Pd (ferromagnetic in r²SCAN, unlike the real metal; the moments lower that metal by about 10 meV per Pd atom) and α-Ga.", "Our list of phases has no other structure of this formula, so none was compared."], "structure": {"cell": {"a": 5.466, "b": 9.098, "c": 8.53}, "sites": [["Y", "2a", 0, 0, 0], ["Pd", "2b", 0, 0.5, 0.2689], ["Pd", "8e", 0.2488, 0.2702, 0.7482], ["Ga", "2a", 0, 0, 0.365], ["Ga", "2a", 0, 0, 0.6556], ["Ga", "2b", 0, 0.5, 0.7398], ["Ga", "4d", 0, 0.3075, 0.4885], ["Ga", "4d", 0, 0.3443, 0.0152]], "relaxed_in": "r²SCAN", "before_relaxation": {"source": "a calculated one from the Alexandria database", "space_group": "Imm2", "cell": {"a": 5.525, "b": 9.187, "c": 8.616}, "sites": [["Y", "2a", 0, 0, 0], ["Pd", "2b", 0, 0.5, 0.2687], ["Pd", "8e", 0.249, 0.2703, 0.7467], ["Ga", "2a", 0, 0, 0.3649], ["Ga", "2a", 0, 0, 0.6566], ["Ga", "2b", 0, 0.5, 0.7379], ["Ga", "4d", 0, 0.3082, 0.4873], ["Ga", "4d", 0, 0.3437, 0.0138]]}}, "values": {"formation_energy_eV_per_atom": -0.608, "energy_above_hull_meV_per_atom": 81, "cohesive_energy_eV_per_atom": 4.03, "band_gap_eV": 0.0, "states_at_fermi_level_per_eV_per_atom": 0.33, "unenhanced_sommerfeld_coefficient_mJ_per_K2_per_mol_of_atoms": 0.77, "density_g_per_cm3": 8.68, "volume_Å3_per_atom": 16.32, "magnetic_order": "none", "dimensions_of_bonding": 3, "is_polar": true, "nearest_neighbours_Å": {"Ga–Ga": 2.48, "Pd–Ga": 2.49, "Y–Ga": 2.94}, "neighbours": {"Y": "10 Ga at 2.94 to 3.41 Å and 6 Pd (4 at 3.28 and 2 at 3.37 Å)", "Pd1": "6 Ga (2 at 2.56, 2 at 2.59 and 2 at 2.90 Å), 4 Pd at 2.82 Å and 2 Y at 3.37 Å [distorted icosahedron]", "Pd2": "7 Ga at 2.49 to 2.92 Å, 3 Pd (1 at 2.72, 1 at 2.75 and 1 at 2.82 Å) and 1 Y at 3.28 Å", "Ga1": "9 Ga (1 at 2.48 and 8 at 2.93 to 3.33 Å), 4 Pd at 2.69 Å and 1 Y at 3.11 Å", "Ga2": "7 Ga (1 at 2.48, 2 at 3.14 and 4 at 3.30 Å), 6 Pd (2 at 2.90 and 4 at 2.92 Å) and 1 Y at 2.94 Å", "Ga3": "4 Pd at 2.49 Å, 6 Ga (2 at 2.74, 2 at 2.77 and 2 at 2.93 Å) and 2 Y at 3.41 Å [distorted icosahedron]", "Ga4": "5 Pd (1 at 2.56, 2 at 2.57 and 2 at 2.62 Å), 5 Ga at 2.77 to 3.14 Å and 2 Y at 3.25 Å", "Ga5": "5 Pd (1 at 2.59, 2 at 2.63 and 2 at 2.74 Å), 8 Ga at 2.74 to 3.33 Å and 1 Y at 3.14 Å"}, "lowest_mixture_of_other_formulas": [{"formula": "PdGa", "space_group": "P2_13", "share_of_atoms": 0.641, "formation_energy_eV_per_atom": -0.656, "structure_is_from": "the Materials Project"}, {"formula": "Y6Pd5Ga17", "space_group": "C2/m", "share_of_atoms": 0.359, "formation_energy_eV_per_atom": -0.747, "structure_is_from": "the Materials Project"}], "energy_above_that_mixture_meV_per_atom": 81}, "notes_on_the_results": {"notes": ["No lower state came from starting with parallel spins."]}, "run_times": {"relaxation_and_ground_state": ["The learned potential PET-MAD, first guess at the structure, which DFT may not use (13 atoms): 8 s on 4 vCPUs (AMD EPYC).", "r²SCAN single point, 4 runs (13 atoms): from 16 s (160 k-points, light settings) to 32 s (160 k-points, spin-polarised, light settings) on 4 vCPUs (Intel Xeon), summing to 1.8 min.", "r²SCAN single point (13 atoms, 500 k-points): 15 s on 16 vCPUs (AMD EPYC).", "r²SCAN relaxation (13 atoms, 180 k-points, 6 steps): 16 s on 16 vCPUs (Intel Xeon).", "r²SCAN single point with band energies (13 atoms, 256 k-points, bands at 195 k-points): 64 s on 16 vCPUs (Intel Xeon).", "Together these used 33 vCPU-minutes."]}}